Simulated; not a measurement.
{"formula": "CoAl", "space_group": "Pm-3m", "property": "shifts of the vibrations at Γ with pressure", "method": {"name": "harmonic modes at Γ, from force constants by displacements in r²SCAN, in cells with 2% less and more volume, with the shape and atoms relaxed, in the same magnetic order", "program": "The DFT code, with our own scripts for the modes and their slopes", "known_error": "In our only test on a metal, Sb, the slope was nearly twice the measured one, while in 14 insulators without moments, half of 62 measured slopes, all under 10 cm⁻¹ per GPa, were met within 0.4."}, "notes": ["A Grüneisen parameter is −d ln ν/d ln V, and a slope is that times the frequency over the bulk modulus, both at zero pressure and 0 K.", "The magnetic order lowers the symmetry, and so splits some lines. Their means are given.", "In our tests, two codes' Grüneisen parameters differed by up to 0.15 for lines above 170 cm⁻¹, and mostly by up to 0.4 for those from 90 to 150, and none under 90 was compared.", "The k-points can move a metal's low modes far: in our tests a denser mesh raised one by half in one metal, and made a large imaginary one real in another.", "The remaining notes are on the crystal's structure and ground state.", "r²SCAN can give a metal moments that are too large, or that the real one lacks, and can choose the wrong order."], "caution": "Some of these results are doubtful; see the notes after them.", "values": {"highest_mode_slope_cm-1_per_GPa": 3.2, "highest_mode_gruneisen_parameter": 1.64, "least_gruneisen_parameter_of_modes_from_50_cm-1": 1.64, "modes": [{"frequency_cm-1": 344, "symmetry": "T1u", "allowed_in": "infrared", "gruneisen_parameter": 1.64, "slope_cm-1_per_GPa": 3.2, "kinetic_energy_and_motion": "Al 69%, Co 31%"}], "bulk_modulus_GPa": 174}, "measured": ["Measured: bulk modulus 162 GPa."], "structure": {"cell": {"a": 2.834}, "sites": [["Co", "1a", 0, 0, 0], ["Al", "1b", 0.5, 0.5, 0.5]], "relaxed_in": "r²SCAN", "starting_structure": "a calculated one from the Materials Project"}, "ground_state": {"method": "r²SCAN", "program": "dft", "energy_above_hull_meV_per_atom": 0, "magnetic_order": "antiferromagnetic"}, "notes_on_the_results": {"notes": ["If it's really a metal, free electrons largely hide the infrared lines.", "A separate calculation of its harmonic spectrum, by frozen waves, found no imaginary mode at its own wavevectors.", "The remaining notes are on the crystal's structure and ground state.", "In its magnetic order, a distortion strains the crystal by up to 1.7%, which is averaged out in the structure that is given."]}, "run_times": {"this_property": ["r²SCAN relaxation in a fixed cell, 5 runs (4 atoms, 4,608 k-points, spin-polarised, 1 step): 13 to 15 s each on 16 vCPUs, summing to 69 s.", "r²SCAN finite-difference Γ-point phonons with their ground state, 3 runs (4 atoms, 4,320 k-points, spin-polarised): 62 s to 2.6 min each on 16 vCPUs, summing to 6.3 min.", "Together these used 2.0 vCPU-hours."]}}